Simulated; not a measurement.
{"material": "amorphous Al₅₃B₂₆Na₁₂Si₉ oxide", "nominal_atomic_percent": {"Al": 21.86, "B": 10.72, "Na": 4.95, "O": 58.76, "Si": 3.71}, "how_its_cells_were_made": "The learned potential PET-MAD-S 1.6 cooled 6 melts of about 100 atoms (starting temperature 3400 to 4000 K) at 92 to 110 K/ps, with its pressure corrected to DFT's, to 45% of their starting temperature, and then to 300 K in a few ps. VASP, in r²SCAN+rVV10 without spin, then relaxed each glass's atoms and volume at 0 K. Springs kept the hot anions from pairing. So fast a quench leaves more disorder than a real glass has, and the composition may really crystallise or unmix.", "cell": "Number 5 of 6. One cell's values scatter about the glass's.", "atoms_in_the_cell": {"Al": 22, "B": 11, "Na": 5, "O": 60, "Si": 4}, "structure": {"method": "A learned potential's quench, last relaxed in r²SCAN+rVV10 by our DFT code.", "cubic_cell_side_angstrom": 11.102, "positions_angstrom": {"Al": [[4.88, 0.26, 5.7], [2.38, 4.22, 4.59], [0.85, 5.77, 2.91], [5.03, 10.1, 8.35], [4.48, 3.06, 9.1], [9.91, 0.28, 1.35], [8.93, 5.54, 1.82], [8.96, 0.05, 9.44], [6.95, 1.37, 1.84], [7.04, 1.14, 7.79], [5.56, 2.74, 3.66], [6.18, 10.28, 3.57], [5.24, 3.65, 0.56], [6.23, 3.22, 6.34], [6.82, 4.84, 8.99], [0.5, 9.02, 2.6], [2.22, 10.52, 7.04], [10.47, 4.48, 5.73], [3.16, 7.74, 8.05], [9.24, 1.63, 6.28], [3.23, 2.3, 6.2], [2.18, 2.49, 0.1]], "B": [[0.1, 4.38, 0.61], [8.63, 0.17, 3.83], [6.06, 0.35, 10.32], [7.9, 4.48, 4.33], [6.38, 8.92, 1.05], [1.95, 1.62, 8.63], [3.69, 4.63, 2.5], [9.68, 8.23, 9.5], [1.46, 0.34, 1.78], [9.05, 4.59, 10.36], [0.21, 8.96, 5.43]], "Na": [[0.62, 0.92, 4.54], [3.88, 10.33, 0.9], [10.76, 3.46, 8.51], [8.88, 8.04, 4.49], [2.96, 5.65, 10.59]], "O": [[7.56, 2.1, 6.33], [5.04, 9.98, 4.76], [4.97, 2.13, 5.42], [4.27, 4.92, 1.33], [10.43, 4.27, 10.58], [1.07, 9.78, 6.04], [6.01, 8.79, 8.76], [4.84, 11.09, 9.81], [3.85, 4.68, 8.63], [3.11, 2.23, 8.04], [10.7, 5.04, 1.75], [10.15, 9.56, 1.56], [6.08, 1.0, 3.34], [5.86, 11.06, 7.13], [8.56, 0.77, 2.46], [5.77, 2.44, 7.98], [10.46, 2.83, 6.3], [9.53, 0.77, 10.89], [11.03, 5.43, 7.09], [8.93, 0.82, 7.85], [5.98, 4.83, 7.2], [5.95, 3.78, 10.1], [1.38, 3.96, 0.68], [3.86, 2.81, 10.8], [6.21, 0.62, 0.52], [7.15, 0.42, 9.46], [7.71, 9.17, 0.76], [9.68, 7.7, 10.79], [8.32, 5.03, 0.3], [9.41, 0.76, 4.74], [3.44, 9.49, 7.8], [0.62, 4.94, 4.48], [5.6, 8.19, 0.23], [2.38, 1.11, 1.13], [2.0, 2.6, 5.02], [3.2, 0.49, 6.08], [8.53, 4.37, 9.12], [0.23, 0.86, 2.13], [10.88, 9.26, 4.17], [7.9, 10.15, 4.0], [5.78, 9.47, 2.12], [2.57, 5.26, 3.05], [10.79, 7.82, 6.02], [3.56, 4.31, 6.04], [8.79, 4.82, 5.3], [1.42, 0.5, 8.13], [1.39, 2.25, 9.68], [9.39, 9.51, 9.27], [4.03, 6.77, 6.9], [1.76, 10.14, 2.09], [3.91, 7.43, 9.61], [8.13, 4.7, 3.04], [0.85, 7.38, 2.43], [4.04, 3.62, 3.38], [6.2, 2.97, 1.88], [6.45, 6.39, 9.56], [9.99, 7.33, 8.51], [1.47, 7.43, 8.02], [6.66, 3.84, 4.64], [8.91, 7.26, 2.16]], "Si": [[9.1, 8.39, 1.02], [4.32, 5.24, 7.2], [5.53, 7.65, 9.78], [0.04, 7.0, 7.43]]}}, "density": {"method": "The volume that VASP's r²SCAN+rVV10 gave after the learned potential's quench.", "known_error": "It was 4% from the measured density (root mean square) in 45 oxide glasses and dense films.", "g_per_cm3": 2.31}, "thermal_conductivity": {"method": "Calculated by the harmonic theory of Allen and Feldman, in r²SCAN+rVV10 without spin, by our plane-wave PAW DFT code. That relaxed the cell's atoms again at its volume, to 0.003 eV/Å, and found its force constants by perturbation theory, at 500 eV and Γ. They were interpolated to 4×4×4 wavevectors, with the long-ranged forces of the Born charges. A mode's diffusivity sums its couplings to the others by the heat flux, and we gave that sum's delta function a Gaussian's standard deviation of 1.5 meV, which is four spacings of the lower half of the modes. The modes have Bose–Einstein statistics, and the structure is frozen at every temperature. Anharmonicity, the long free paths of sound waves, any electrons' heat and a film's interfaces are left out.", "known_error": "It usually reads low, and it failed its check on films. For about 55 bulk oxide glasses at room temperature, it gave a median 0.8 of the measured value, and 0.65 to 1.1 for eight in ten. About a quarter of those were measured as diffusivities, which we multiplied by our own heat capacities. For 19 oxide and nitride films the median was 0.8 too, but that range was 0.5 to 1.6, and it predicted the changes between one laboratory's films no better than assuming none. In–Zn and In–Ga–Zn oxides read 0.45 to 0.75, and no oxide of Hf or Zr could be checked. Other temperatures are nearly unchecked, and the cold values can be much lower still, as Si₃N₄'s was at 100 K.", "cautions": ["Some of these results are doubtful; see the notes after them."], "at_300_k_w_per_m_k": 0.818, "along_x_y_and_z_at_300_k_w_per_m_k": [0.731, 0.752, 0.971], "by_temperature_w_per_m_k": {"100 K": 0.405, "150 K": 0.564, "200 K": 0.676, "250 K": 0.758, "300 K": 0.818, "400 K": 0.898, "500 K": 0.947, "600 K": 0.978}, "notes_on_the_results": {"cautions": ["In this cell, some interpolated modes away from Γ are imaginary, and are left out."]}}, "dielectric_response": {"method": "Perturbation theory in r²SCAN+rVV10 by our DFT code, on a shifted 2×2×2 mesh, with the ions' part from the harmonic modes at Γ. One soft mode can dominate that part in a cell.", "known_error": "These weren't themselves checked against measurements. In 356 oxide cells both constants were a median 2% above those of a method in VASP, whose static constant erred by about 25% against measured oxides. That one was 1.6 to 1.8 times too high for five of nine films with much La or Zr, and only 0.4 to 0.6 of the four highest measured constants, those of Nb₂O₅, SrTa₂O₆, LaLuO₃ and a bismuth borate.", "electronic_dielectric_constant": 2.27, "static_dielectric_constant": 5.16, "mean_born_charges_e": {"Al": 2.6, "B": 2.09, "Na": 1.1, "O": -1.63, "Si": 3.05}}, "run_times": ["r²SCAN+rVV10 relaxation, perturbation theory with a field and Allen–Feldman sums in our DFT code (102 atoms): 484 s on 16 vCPUs (AMD EPYC)."]}